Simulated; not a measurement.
{"title": "CF₄ breaking its C–F bond, on bare rutile SnO₂(110)", "sort": "an etchant's dissociation", "process": "chemical etching, by neutral molecules or atoms in a vacuum, with no ions, light or solvent", "equation": "the surface + CF₄(g) → CF₃ (on 1 O) + F (on 1 Sn)", "notation": "A star marks an atom that is bound to the rest of the solid, a dot a dangling bond, and (g) one molecule or atom in the gas.", "surface": "bare rutile SnO₂(110).", "molecules": ["CF₄, carbon tetrafluoride"], "series": [{"series": "A molecule breaks one of its bonds on a bare surface (the surface: bare rutile SnO₂(110))", "what_changes": "the etchant", "here": "CF₄"}, {"series": "A molecule breaks one of its bonds on a bare surface (the etchant: CF₄)", "what_changes": "the surface and its site", "here": "bare rutile SnO₂(110)"}], "method": {"slab": "The slab was cut from the bulk crystal, with 4 trilayers, of which the lowest 2 are held. Its back is bare and relaxed. For this record DFT relaxed all but the 72 held atoms of the slab's 144 (Sn₄₈O₉₆), in a periodic cell of 11.71 by 11.71 Å at 70° (1.29 nm²) that is 30 Å high. The cell's sides and the held atoms' places were set beforehand, with our DFT code, another plane-wave PAW code.", "dft": "Plane-wave PAW DFT in VASP 6.6.1, with a cutoff of 500 eV, the Γ point alone, Gaussian smearing of 0.01 eV and a dipole correction. Each gas is one molecule in a box, at the same cutoff. The PAW datasets are VASP's C_GW_new, F_GW_new, O_GW_new and Sn_d, whose projectors are applied in real space on slabs. Structures were converged on r²SCAN+rVV10's own forces, to 0.03 eV/Å unless a doubt says otherwise, by our optimiser, in which a learned potential only chooses the next point. Each energy is then a single point from a fresh start, with its total moment held at a whole number. Where a closed shell on a slab had orbitals that polarise easily, or a narrow gap, a start with opposed moments was tried too, and a triplet if that won, if the gap was narrow or, in r²SCAN+rVV10, if one atom had filled and empty levels close together. A molecule with a small gap was tried at other total moments. Other methods began from r²SCAN+rVV10's moments, and on a slab kept an open shell's total. The lowest state is given, and that search can miss a lower one. The values in HSE06-D3(BJ), rev-vdW-DF2 and RPBE are such single points on r²SCAN+rVV10's structures, and not those methods' own minima or saddles. RPBE has no dispersion term, so can put a state that dispersion binds, as it does a large adsorbed molecule, far too high. Short launches in RPBE start each run, seed its spins, and print the charges of r²SCAN+rVV10's orbitals, which they then hold still. Their energies and forces, of which VASP can warn, aren't used. HSE06's exact exchange is on VASP's coarser grid (PRECFOCK = Fast), which by an estimate puts about 1% of such cases off by 0.02 to 0.05 eV, or over 10% of a small value.", "search": "Paths were searched with the potential PET-MAD (PET-MAD-S 1.6, learned from r²SCAN without spin), with D3(BJ) added. From 1 choice of reacting atoms it relaxed 127 poses with the bonds half made, tried to climb from 17 of them to saddles, and drove the bonds from 10 other starts, and found 11 paths, repeats included. 2 of the lowest paths were then tried in DFT. The record gives one that runs downhill from the gas if there is one, and otherwise the lowest, preferring those without side reactions. Each saddle has a negative curvature in DFT, and was followed down on both sides. A lower path, or another reaction altogether, may exist. Any barrier between the gas and the path's start wasn't searched for in DFT. Beside those counts, a second search from 33 new starts, with another learned potential, offered DFT one further path. The lowest product was sought from poses of the whole gas, and then by 208 relaxations in another learned potential, with the fragments set down at random sites or as in like cases' products. DFT relaxed 3 of the forms that those searches gave. The times that are listed leave out those searches' runs on the potentials.", "zero_point_terms": "They are harmonic, from the vibrations of 14 atoms at and around the reacting bonds, with all the others held. DFT's are from central differences of 0.03 Å, which soften the turning of an X–H, so that a free H₂'s or HF's reads up to about 200i cm⁻¹. "}, "known_errors": ["This sort of step hasn't been checked against measurements. Where 17 saddles from the same search were set against experiments, mostly for small molecules on silicon and metals, r²SCAN+rVV10's energy from the gas was off by 0.38 eV on average (70% of their mean size), and too low in 16. These checks, and any counts of repeated searches, are from calculations in our DFT code, another code. The quickest 26 of 28 steps that were searched afresh in both codes had the same sort of outcome, though in one a search found only a part of the path. Their r²SCAN+rVV10 barriers and other energies differed by a mean 0.018 eV (under 2%), and by at most 0.05 eV but for two reaction energies (0.13 and 0.28 eV), whose searches probably found different products. The other 2 weren't compared.", "In a random 44 steps with a whole barrier, a harder search from another seed moved that by a mean 0.04 eV (3%), and lowered no highest saddle by over 0.05 eV, but in two it found only a barrier 0.3 or 0.5 eV (5 or 48%) higher. Of eight with a partial or stray path, it lowered one by 1.05 eV (75% of those barriers' mean). Of 11 with no barrier, it gave a saddle in one. ", "Energies are electronic ones, extrapolated to no smearing, with no zero-point, thermal or entropy terms and no spin–orbit coupling. They hold for this slab and coverage, and the slab's size wasn't varied for this case.", "The usual search tries only some starts, at nearby pairs of sites, so for a dissociation it can miss a much easier route, such as an attack from another side or by a farther atom."], "doubts": ["Binding on this face changes with the number of layers. On the bare slab, split water is bound about 0.1 eV (6%) more weakly than with five or six."], "reacting_bonds": {"mechanism_searched": "One C–F bond parts. The halves were drawn towards open atoms of the surface, but are free to end anywhere, or to part further.", "site_and_mechanism": "with F drawn to Sn and C to O", "bonds_to_break": ["F146–C145"], "pairs_that_the_search_drew_together": ["Sn115–F146", "O139–C145"]}, "outcome": "One saddle was found on the path.", "values": [{"quantity": "barrier", "definition": "The energy of the saddle less that of the adsorbed complex. The path itself starts 0.04 eV above the latter, and no barrier between those two was calculated.", "eV": {"r²SCAN+rVV10": 1.84, "HSE06-D3(BJ)": 2.11, "rev-vdW-DF2": 1.79, "RPBE": 1.94}, "agreement": "The slab's 3 methods with dispersion span 0.32 eV, or 17% of r²SCAN+rVV10's value.", "zero_point_term_to_add_eV": {"r²SCAN+rVV10": -0.03}}, {"quantity": "saddle's energy from the gas", "definition": "The energy of the saddle less that of the reactants apart. It's negative where the saddle lies below the gas's level.", "eV": {"r²SCAN+rVV10": 1.36, "HSE06-D3(BJ)": 1.78, "rev-vdW-DF2": 1.47, "RPBE": 2.14}, "agreement": "The slab's 3 methods with dispersion agree on the sign, and span 0.42 eV, or 31% of r²SCAN+rVV10's value. RPBE, without dispersion, has the same sign as r²SCAN+rVV10.", "zero_point_term_to_add_eV": {"r²SCAN+rVV10": -0.01}}, {"quantity": "reverse barrier", "definition": "The energy of the saddle less that of the path's end.", "eV": {"r²SCAN+rVV10": 3.4, "HSE06-D3(BJ)": 3.67, "rev-vdW-DF2": 3.17, "RPBE": 3.06}, "agreement": "The slab's 3 methods with dispersion span 0.50 eV, or 15% of r²SCAN+rVV10's value.", "zero_point_term_to_add_eV": {"r²SCAN+rVV10": -0.03}}, {"quantity": "largest rise", "definition": "Each method's own largest rise from one state to a later one, between the reactants and the products, among the states that it calculated. In r²SCAN+rVV10 it's from the adsorbed complex to the saddle.", "eV": {"r²SCAN+rVV10": 1.84, "HSE06-D3(BJ)": 2.11, "rev-vdW-DF2": 1.79, "RPBE": 2.14}, "agreement": "The slab's 3 methods with dispersion span 0.32 eV, or 17% of r²SCAN+rVV10's value.", "zero_point_term_to_add_eV": {"r²SCAN+rVV10": -0.03}}, {"quantity": "adsorption energy", "definition": "The energy of the adsorbed complex less that of the reactants apart. It's negative where the gas binds, before it reacts. Only places near the reacting sites were searched.", "eV": {"r²SCAN+rVV10": -0.48, "HSE06-D3(BJ)": -0.33, "rev-vdW-DF2": -0.32, "RPBE": 0.2}, "agreement": "The slab's 3 methods with dispersion agree on the sign, and span 0.16 eV, or 33% of r²SCAN+rVV10's value. RPBE, without dispersion, has the opposite sign to r²SCAN+rVV10.", "zero_point_term_to_add_eV": {"r²SCAN+rVV10": 0.02}}, {"quantity": "reaction energy", "definition": "The energy of the path's end less that of the reactants apart. It's negative where the step releases energy. The product is the minimum in which this path ends, and may not be the lowest.", "eV": {"r²SCAN+rVV10": -2.05, "HSE06-D3(BJ)": -1.89, "rev-vdW-DF2": -1.7, "RPBE": -0.93}, "agreement": "The slab's 3 methods with dispersion agree on the sign, and span 0.35 eV, or 17% of r²SCAN+rVV10's value. RPBE, without dispersion, has the same sign as r²SCAN+rVV10.", "zero_point_term_to_add_eV": {"r²SCAN+rVV10": 0.02}}], "rate_constants": {"about": "log₁₀ of rates in s⁻¹ over one saddle at one site, by harmonic transition-state theory. Each takes its method's energies, and r²SCAN+rVV10's quantum vibrations of the atoms that the zero-point terms cover, with those under 50 cm⁻¹ raised to that. The spread is that of the methods with dispersion. It isn't the whole error, since tunnelling, other paths, anharmonic motion and the other atoms' entropy are left out. None is given where a barrier is too low for the theory, or from a molecule that the method binds by under 3kT. They haven't been checked against measurements, and aren't rates of growth or etching.", "tables": [{"of": "From the gas over the saddle. It's for a free site and an ideal gas at 1 Torr, and holds while adsorbed molecules mostly desorb again. None is given where they would mostly fill the site.", "rates": [{"celsius": 25, "log10_per_second": {"r²SCAN+rVV10": -21.6, "HSE06-D3(BJ)": -28.8, "rev-vdW-DF2": -23.5, "RPBE": -34.8}, "spread_in_decades": 7.2}, {"celsius": 250, "log10_per_second": {"r²SCAN+rVV10": -11.3, "HSE06-D3(BJ)": -15.4, "rev-vdW-DF2": -12.5, "RPBE": -18.9}, "spread_in_decades": 4.1}, {"celsius": 600, "log10_per_second": {"r²SCAN+rVV10": -5.7, "HSE06-D3(BJ)": -8.1, "rev-vdW-DF2": -6.3, "RPBE": -10.2}, "spread_in_decades": 2.4}]}, {"of": "From the adsorbed complex over the saddle. The molecule can desorb instead, so this doesn't rank gases by how readily they react.", "rates": [{"celsius": 25, "log10_per_second": {"r²SCAN+rVV10": -18.7, "HSE06-D3(BJ)": -23.3, "rev-vdW-DF2": -17.9, "RPBE": null}, "spread_in_decades": 5.4}, {"celsius": 250, "log10_per_second": {"r²SCAN+rVV10": -5.5, "HSE06-D3(BJ)": -8.1, "rev-vdW-DF2": -5.0, "RPBE": null}, "spread_in_decades": 3.1}, {"celsius": 600, "log10_per_second": {"r²SCAN+rVV10": 1.6, "HSE06-D3(BJ)": 0.1, "rev-vdW-DF2": 1.9, "RPBE": null}, "spread_in_decades": 1.8}]}, {"of": "Backwards from the path's end over the saddle.", "rates": [{"celsius": 25, "log10_per_second": {"r²SCAN+rVV10": -44.5, "HSE06-D3(BJ)": -48.9, "rev-vdW-DF2": -40.5, "RPBE": -38.7}, "spread_in_decades": 8.4}, {"celsius": 250, "log10_per_second": {"r²SCAN+rVV10": -19.8, "HSE06-D3(BJ)": -22.3, "rev-vdW-DF2": -17.5, "RPBE": -16.5}, "spread_in_decades": 4.8}, {"celsius": 600, "log10_per_second": {"r²SCAN+rVV10": -6.6, "HSE06-D3(BJ)": -8.1, "rev-vdW-DF2": -5.2, "RPBE": -4.6}, "spread_in_decades": 2.9}]}]}, "notes": ["A separate search over sites and conformers found no product of this equation alone that lies more than 0.05 eV below this path's."], "states": {"about": "All of these are r²SCAN+rVV10's, unless a key names another method. An atom's number is its place in the cell, and a bonded neighbour is any atom within about 1.3 times the sum of the covalent radii, which at a saddle can be a mere contact. Energies count from the surface before the step, with any arriving gas far away. An imaginary wavenumber is from DFT's curvature along a direction that the optimiser's model gave, so its size is roughly a lower limit. Stiff vibrations are the harmonic ones above 1300 cm⁻¹, of the atoms around the reacting bonds alone. A slab's gap and edges are those of the whole thin slab at its k-points, surface states and underside included, so they aren't the material's own. Where a molecule has no bound empty level, its LUMO is a state of its box. The dipole is the whole cell's, and is positive where its positive end is on top. Bader's charges are from VASP's smooth valence density, in basins that critic2 found, and in tests lay up to 0.23 e from those of our DFT code (about 6% of Si's, and 10% of H's). ", "in_order": [{"state": "the surface before the step", "is": "a minimum", "bonded_neighbours_Å": {"Sn115": "O103 1.99, O133 2.05, O138 2.05, O127 2.05, O132 2.05", "O139": "Sn126 1.98, Sn121 1.98"}, "bader_charges_e": {"Sn115": 2.49, "O139": -1.2}, "gap_eV": {"r²SCAN+rVV10": 1.39, "HSE06-D3(BJ)": 2.37}, "band_edges_from_the_vacuum_eV": {"r²SCAN+rVV10": {"highest_filled": -7.83, "lowest_empty": -6.43}, "HSE06-D3(BJ)": {"highest_filled": -8.66, "lowest_empty": -6.29}}, "dipole_e_Å": -0.04}, {"state": "the arriving gas", "is": "a molecule of CF₄", "lengths_Å": {"F146–C145": 1.32}, "bonded_neighbours_Å": {"C145": "F148 1.32, F149 1.32, F146 1.32, F147 1.32", "F146": "C145 1.32"}, "bader_charges_e": {"C145": 2.64, "F146": -0.66}, "homo_lumo_gap_eV": {"r²SCAN+rVV10": 10.78, "HSE06-D3(BJ)": 11.86}}, {"state": "the adsorbed complex", "is": "a minimum off the path, the lowest that was found with the gas whole, which may lie at another site", "energy_eV": -0.48, "lengths_Å": {"F146–C145": 1.35, "F146–Sn115": 2.76, "F148–Sn120": 2.79}, "stiff_vibrations_per_cm": [1309], "bonded_neighbours_Å": {"Sn115": "O103 1.99, O138 2.04, O132 2.05, O133 2.05, O127 2.05", "Sn120": "O108 1.99, O138 2.04, O132 2.05, O137 2.05, O131 2.05", "C145": "F147 1.30, F149 1.31, F148 1.35, F146 1.35", "F146": "C145 1.35", "F148": "C145 1.35"}, "bader_charges_e": {"Sn115": 2.51, "Sn120": 2.51, "C145": 2.62, "F146": -0.67, "F148": -0.67, "sum over the atoms from the gas": -0.01}, "gap_eV": {"r²SCAN+rVV10": 1.43, "HSE06-D3(BJ)": 2.41}, "dipole_e_Å": 0.2}, {"state": "the path's start", "is": "a minimum", "energy_eV": -0.43, "lengths_Å": {"F146–C145": 1.38, "Sn115–F146": 2.52, "O139–C145": 3.33}}, {"state": "the saddle", "is": "a saddle", "energy_eV": 1.36, "lengths_Å": {"F146–C145": 2.22, "Sn115–F146": 2.01, "O139–C145": 2.38}, "imaginary_wavenumber_per_cm": 220, "stiff_vibrations_per_cm": [1430, 1530], "bonded_neighbours_Å": {"Sn115": "F146 2.01, O103 2.07, O138 2.07, O133 2.07, O127 2.08, O132 2.08", "O139": "Sn126 2.03, Sn121 2.03", "C145": "F148 1.26, F147 1.26, F149 1.27", "F146": "Sn115 2.01"}, "bader_charges_e": {"Sn115": 2.6, "O139": -1.19, "C145": 2.55, "F146": -0.72, "sum over the atoms from the gas": -0.01}, "gap_eV": {"r²SCAN+rVV10": 1.37, "HSE06-D3(BJ)": 2.38}, "dipole_e_Å": 0.86}, {"state": "the path's end", "is": "a minimum", "energy_eV": -2.05, "lengths_Å": {"F146–C145": 3.94, "Sn115–F146": 1.93, "O139–C145": 1.35}, "bonded_neighbours_Å": {"Sn115": "F146 1.93, O132 2.07, O127 2.07, O138 2.10, O133 2.10, O103 2.11", "O139": "C145 1.35, Sn121 2.19, Sn126 2.19", "C145": "F148 1.32, F149 1.32, F147 1.38, O139 1.35", "F146": "Sn115 1.93"}, "bader_charges_e": {"Sn115": 2.6, "O139": -1.26, "C145": 2.52, "F146": -0.72, "sum over the atoms from the gas": -0.17}, "gap_eV": {"r²SCAN+rVV10": 1.41, "HSE06-D3(BJ)": 2.39}, "dipole_e_Å": -0.23}]}, "structures": {"about": "Positions in Å of the reacting groups and the atoms that hold them, with the vacuum along +z. The minima and saddles are r²SCAN+rVV10's. The slab is periodic in its plane, so two bonded atoms may be printed a cell apart.", "the path's start": "O103 9.79 2.75 15.35; Sn115 9.78 2.75 17.35; Sn121 13.02 0.92 17.73; Sn126 10.39 -0.91 17.73; O127 10.38 4.70 17.59; O132 7.75 2.86 17.59; O133 11.81 2.65 17.61; O138 9.18 0.81 17.61; O139 11.70 0.02 18.91; C145 10.22 2.18 20.96; F146 9.72 2.84 19.87; F147 9.76 0.95 20.95; F148 11.53 2.21 20.89; F149 9.80 2.82 22.03", "the saddle": "O103 9.77 2.77 15.41; Sn115 9.82 2.70 17.48; Sn121 13.03 0.94 17.66; Sn126 10.37 -0.92 17.66; O127 10.41 4.69 17.63; O132 7.75 2.83 17.64; O133 11.89 2.64 17.40; O138 9.16 0.74 17.41; O139 11.61 0.13 18.87; C145 10.91 1.00 20.97; F146 10.06 2.38 19.45; F147 10.70 -0.24 21.06; F148 12.08 1.46 20.96; F149 10.06 1.69 21.61", "the path's end": "O103 9.78 2.75 15.44; Sn115 9.78 2.76 17.54; Sn121 13.10 0.99 17.58; Sn126 10.30 -0.96 17.58; O127 10.42 4.73 17.51; O132 7.71 2.84 17.52; O133 11.87 2.63 17.50; O138 9.19 0.75 17.50; O139 11.73 -0.04 18.95; C145 12.08 -0.53 20.16; F146 9.86 2.66 19.47; F147 12.87 -1.65 20.02; F148 12.79 0.35 20.85; F149 11.02 -0.89 20.86"}, "run_times": ["search for the step's paths with the learned potential PET-MAD and D3(BJ) (149 atoms): 2,151 s on 16 vCPUs (AMD EPYC).", "starts for a second search with the learned potential PET-MAD and D3(BJ) (149 atoms): 592 s on 8 vCPUs (AMD EPYC).", "searches for saddles and their ends with a learned potential, and not DFT (149 atoms): 27 s on one shared H100.", "single points on a second search's paths with the learned potential PET-MAD and D3(BJ) (149 atoms): 54 s on 4 vCPUs (AMD EPYC).", "r²SCAN+rVV10 relaxation in VASP, with the learned potential PET-MAD choosing the steps, 6 runs (144 to 149 atoms): 562 to 1,492 s each on 32 vCPUs (AMD EPYC, Intel Xeon).", "r²SCAN+rVV10 single point in VASP, after a rough start in RPBE, 9 runs (144 to 149 atoms): 340 to 11,659 s each on 32 vCPUs (AMD EPYC, Intel Xeon).", "r²SCAN+rVV10 relaxation of a molecule in VASP, with the learned potential PET-MAD choosing the steps (5 atoms): 335 s on 8 vCPUs (AMD EPYC).", "r²SCAN+rVV10 single point of a molecule in VASP, after a rough start in RPBE (5 atoms): 136 s on 8 vCPUs (AMD EPYC).", "r²SCAN+rVV10 search for saddles and their ends in VASP, with the learned potential PET-MAD choosing the steps (149 atoms): 12,803 s on 32 vCPUs (AMD EPYC).", "rev-vdW-DF2 single point of a molecule in VASP, after a rough start in RPBE (5 atoms): 41 s on 8 vCPUs (AMD EPYC).", "RPBE single point of a molecule in VASP, after a rough start in RPBE (5 atoms): 19 s on 8 vCPUs (AMD EPYC).", "HSE06-D3(BJ) single point of a molecule in VASP, after a rough start in RPBE (5 atoms): 29 s on 8 vCPUs (AMD EPYC).", "rev-vdW-DF2 single point in VASP, after a rough start in RPBE, 4 runs (144 to 149 atoms): 1,106 to 2,082 s each on 16 vCPUs (AMD EPYC).", "RPBE single point in VASP, after a rough start in RPBE, 4 runs (144 to 149 atoms): 881 to 1,065 s each on 16 vCPUs (AMD EPYC, Intel Xeon).", "HSE06-D3(BJ) single point in VASP, after a rough start in RPBE, 4 runs (144 to 149 atoms): 1,620 to 8,496 s each on 32 vCPUs (AMD EPYC, Intel Xeon).", "r²SCAN+rVV10 force constants by finite differences in VASP, 4 runs (144 to 149 atoms): 8,261 to 15,042 s each on 32 vCPUs (AMD EPYC, Intel Xeon).", "r²SCAN+rVV10 force constants by finite differences in VASP (5 atoms): 697 s on 8 vCPUs (AMD EPYC)."]}